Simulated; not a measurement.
{"formula": "YMnF5", "space_group": "C2/c", "property": "lattice thermal conductivity", "of": {"temperature_K": 300}, "method": {"name": "the phonons' Boltzmann equation with three-phonon, four-phonon and isotope scattering but none by spins, and wave-like tunnelling between branches, on forces from r²SCAN+U", "program": "The DFT code, phono3py 4.13 and FourPhonon 1.3, with our own scripts for the force constants", "known_error": "In our tests near 300 K, some in PBEsol, crystals that were too anharmonic for this method or had imaginary modes came out at 0.3 to 4 times the measured value."}, "notes": ["The crystal is taken as perfectly ordered, and any mixing of its elements on one kind of site, as in a solid solution, would usually lower the conductivity, and greatly if their masses differ widely.", "The forces are those of the antiferromagnetic state that was calculated, at 0 K. Heat that the spins carry is left out, and so is their scattering of phonons. That scattering would lower the lattice's part, above all where the spins are disordered. In our test at 300 K, MnF₂, MnO and MnTe, and NiO and Fe₂O₃ with a U, came out at 0.7 to 1.4 times their measured conductivities, but Cr₂O₃ at 3.4 times.", "An element's sites are numbered in the order in which the structure lists them.", "Wavevectors q are in the reciprocal axes of the conventional cell.", "The remaining notes are on the crystal's structure and ground state.", "In our tests on five chlorides and bromides, the gap in r²SCAN with a U was up to 1.5 eV too narrow. We have tested no fluoride, whose gap may be several eV too narrow.", "r²SCAN+U can choose the wrong magnetic order, or give one to a crystal that really has none."], "caution": "Some of these results are doubtful; see the notes after them.", "values": {"conductivity_W_per_m_K": null}, "structure": {"cell": {"a": 9.132, "b": 6.852, "c": 7.591, "beta": 113.96}, "sites": [["Y", "4e", 0, 0.4493, 0.25], ["Mn", "4a", 0, 0, 0], ["F", "4e", 0, 0.1238, 0.25], ["F", "8f", 0.009, 0.3187, 0.963], ["F", "8f", 0.245, 0.0287, 0.6288]], "relaxed_in": "r²SCAN+U (U = 1.7 eV on Mn)", "starting_structure": "a calculated one from the Alexandria database"}, "ground_state": {"method": "r²SCAN+U", "program": "dft", "energy_above_hull_meV_per_atom": 70, "magnetic_order": "antiferromagnetic"}, "notes_on_the_results": {"notes": ["The conductivity isn't settled, since at 300 K the calculated widths of its phonons are on average 8.1% of their frequencies, and we trust this perturbation theory only up to 8%. The fitted force constants give no imaginary phonon.", "The solution itself came to 2.32 W/(m K), as a mean over directions. That and the figures below may be far off, and count as no values. In our tests, crystals that were too anharmonic mostly came out at 0.4 to 0.9 times their measured conductivities, but CuI at 4 times. The force constants were fitted to the forces in 100 randomly displaced supercells, with Born charges found by perturbation theory with PBEsol+U, on the crystal as relaxed in that, with a U of 3.9 eV on Mn.", "By direction, the solution came to 3.10 W/(m K) along a, 1.55 along b and 2.07 along c, and its principal values are 1.55, 2.07 and 3.33. The lowest lies along b.", "The heat capacity is 2.34 MJ/(m³ K). In displacements as large as classical thermal motion's, the cubic forces are 21% of the harmonic ones. The strongest bonds set that figure, which says little of a loosely held atom. Over all the modes, most of which carry little heat, the phonons' widths are on average 8.1% of their frequencies. Four-phonon collisions make 29% of the scattering of those that carry the heat.", "Half of the heat is carried by phonons below 65 cm⁻¹, and nine tenths below 285, in a spectrum that reaches 604. Half is carried by free paths of over 4.4 nm, in modes that hold 2.0% of the heat capacity. Half is carried by phonons that are faster than 3.1 km/s, and half by those that live longer than 1.2 ps. These medians follow whichever modes still carry the heat, so more scattering can raise them. Those figures are of the mean over directions. In the worst one, half of the heat is carried by modes that hold 0.51% of the heat capacity, and the carriers' velocities have a median component that way of 1.9 km/s, and their lifetimes a median of 2.0 ps. In the best, those are 1.3%, 3.5 km/s and 0.91 ps.", "By frequency, in steps of 50 cm⁻¹ from zero, the shares of the heat are 37, 30, 9, 6, 5, 4, 2, 2 and 2%, with 4% above 450. By branch, counted from the lowest at each wavevector, the first 6 carry 22, 19, 15, 4, 4 and 2%, and the other 36 together 35%.", "These are the 8 modes with the largest shares of the heat on this mesh of 490 wavevectors, each with its number of equivalent wavevectors, its frequency, speed and lifetime, and their joint share: branch 2 at q = (0, 0, 1/7), ×2, 25 cm⁻¹, 7.1 km/s, 8.7 ps, 3.7%; branch 2 at q = (0, 1/7, 1/7), ×4, 28 cm⁻¹, 5.2 km/s, 5.8 ps, 2.4%; branch 1 at q = (0, 0, 1/7), ×2, 21 cm⁻¹, 3.2 km/s, 22 ps, 1.9%; branch 1 at q = (1/5, 1/7, −2/7), ×4, 31 cm⁻¹, 5.0 km/s, 5.2 ps, 1.6%; branch 3 at q = (0, 0, 1/7), ×2, 40 cm⁻¹, 5.9 km/s, 5.4 ps, 1.6%; branch 1 at q = (1/5, 0, −1/7), ×2, 23 cm⁻¹, 3.1 km/s, 16 ps, 1.5%; branch 2 at q = (1/5, 0, −1/7), ×2, 39 cm⁻¹, 4.9 km/s, 6.3 ps, 1.5%; branch 1 at q = (0, 2/7, 1/7), ×4, 35 cm⁻¹, 5.2 km/s, 4.2 ps, 1.4%. The modes nearest Γ also stand for the longer waves that the mesh misses, so their shares, and those of the lowest frequencies, depend on the mesh. The four-phonon rates are sampled at random, so the lifetime and share of a mode that is scattered mostly that way can be far off.", "It would be 41% higher without four-phonon scattering, the same with one isotope of each element, and 1% lower by relaxation times, which treat every collision as resisting the flow. Tunnelling between modes gives 32% of it, or 0.75 W/(m K), which is left out of the shares of the heat above. Our own correction for the longest sound waves, which phono3py's mesh samples poorly, gives 7% of the conductivity. In grains of 100 nm, whose walls scatter every phonon, it is 2.14 W/(m K), or 92% as much. That includes 0.75 W/(m K) of tunnelling, which was calculated again with the walls' scattering added to the modes' widths. Of the heat in those grains, tunnelling aside, half is carried below 71 cm⁻¹ and nine tenths below 301, and the lowest three branches carry 50%. With tunnelling, the conductivity within such a grain is 2.88 W/(m K) along a, 1.43 along b and 1.89 along c. Tunnelling isn't calculated again for the mean values without four-phonon scattering and with one isotope of each element, but is held at 0.75 W/(m K).", "By the fitted force constants, the lowest optical mode at Γ is 47 cm⁻¹, with 99% of its kinetic energy on F (56% on F3 and 23% on F1); and the lowest mode of the waves that double the cell, at q = (1/2, 1/2, 0), is 32 cm⁻¹, with 100% of its kinetic energy on F (53% on F3 and 31% on F1). Under 40 cm⁻¹ the fit can be off by tens of cm⁻¹, and can hide a weak instability. A mode can be low because its atoms are heavy, so these shares needn't show which atom is held most loosely.", "At 300 K its phonons are strongly damped. Heat then also shifts their frequencies, which is left out, and can change the value by a third or more.", "A separate calculation of its harmonic spectrum, by frozen waves, found no imaginary mode at its own wavevectors."]}, "run_times": {"this_property": ["Drawing of randomly displaced supercells: 2 s on 4 vCPUs (AMD EPYC).", "r²SCAN+U single point, 102 runs (spin-polarised): from 11 s (56 atoms, 4 k-points) to 45 s (70 atoms, 9 k-points) on 16 vCPUs (AMD EPYC), summing to 34 min.", "r²SCAN+U single point, 2 runs (42 atoms, 4 k-points, spin-polarised): 23 to 25 s each on 4 vCPUs (AMD EPYC).", "PBEsol+U single point (14 atoms, 48 k-points, spin-polarised): 11 s on 4 vCPUs (AMD EPYC).", "PBEsol+U single point (14 atoms, 192 k-points, spin-polarised): 14 s on 16 vCPUs (AMD EPYC).", "PBEsol+U relaxation (14 atoms, 48 k-points, spin-polarised, 5 steps): 11 s on 16 vCPUs (AMD EPYC).", "PBEsol+U single point with band energies, 2 runs (14 atoms, 192 k-points, spin-polarised): 15 s (bands at 36 k-points) and 21 s (bands at 169 k-points) on 16 vCPUs (AMD EPYC).", "PBEsol+U DFPT permittivity and Born charges with their ground state (14 atoms, 48 k-points, further k-points of its own for the field's response, spin-polarised): 36 s on 16 vCPUs (AMD EPYC).", "phono3py and FourPhonon, phonon Boltzmann transport with three-phonon scattering and randomly sampled four-phonon processes, after a fit of force constants to given forces (14 atoms, 490 three-phonon q-points): 4.9 min on 16 vCPUs (AMD EPYC).", "Together these used 11 vCPU-hours."]}}